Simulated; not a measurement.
{"formula": "CaLa3Mn4O12", "space_group": "Pm", "property": "Bader charges", "method": {"name": "r²SCAN+U (U = 1.7 eV on Mn), with Bader's analysis of the density", "program": "our DFT code", "known_error": "In our tests on over 100 crystals, our DFT code's and VASP's mean charges of an element differed by 0.01 e in the median, and by about 0.3 e at most, in perchlorates, where our DFT code's match a calculation with all the electrons."}, "notes": ["A Bader charge is not an oxidation state: in a salt it's usually smaller, and in an alloy it also counts how the atoms share the space.", "Our own script averages the atoms' charges, and gives any maximum of the density on a bond between two like atoms of a non-metal or metalloid to those atoms.", "Electrons between the atoms, as in an electride, count as an atom's unless the density has a maximum there.", "The remaining notes are on the crystal's structure and ground state.", "r²SCAN+U can choose the wrong magnetic order, or give one to a crystal that really has none."], "caution": "The crystal's structure or ground state is in some doubt; see the notes after the results.", "structure": {"cell": {"a": 5.491, "b": 7.761, "c": 5.483, "beta": 89.89}, "sites": [["Ca", "1a", -0.0019, 0, -0.0123], ["La", "1a", 0.4842, 0, 0.4804], ["La", "1b", 0.4931, 0.5, 0.4339], ["La", "1b", 0.9851, 0.5, 0.9352], ["Mn", "2c", 0.4895, 0.2459, 0.9568], ["Mn", "2c", 0.9891, 0.2464, 0.457], ["O", "1a", 0.564, 0, 0.9517], ["O", "1a", 0.9252, 0, 0.434], ["O", "1b", 0.0503, 0.5, 0.4701], ["O", "1b", 0.4261, 0.5, 0.9573], ["O", "2c", 0.2122, 0.211, 0.7352], ["O", "2c", 0.2677, 0.2208, 0.2354], ["O", "2c", 0.7114, 0.2829, 0.6787], ["O", "2c", 0.7615, 0.2891, 0.183]], "relaxed_in": "r²SCAN+U (U = 1.7 eV on Mn)", "starting_structure": "a calculated one from the Alexandria database"}, "values": {"mean_charges_e": {"Ca": 1.62, "La": 2.16, "Mn": 1.85, "O": -1.29}, "mean_basin_volumes_Å3": {"Ca": 11.9, "La": 17.1, "Mn": 7.2, "O": 11.8}}, "ground_state": {"method": "r²SCAN+U", "program": "our DFT code", "energy_above_hull_meV_per_atom": 0, "magnetic_order": "ferromagnetic", "kind_of_order_is_decided_in_this_method": false}, "notes_on_the_results": {"notes": ["The remaining notes are on the crystal's structure and ground state.", "The ground state's Fermi level lies about 1.4 eV above a gap of about 0.3 eV, with 3 electrons between them for every 20 atoms.", "The crystal comes out as a metal with its U, which suits insulators: a U favours moments, and an order of charges or orbitals that would open a gap can be missed."]}, "run_times": {"this_property": ["Our DFT code, r²SCAN+U single point with Bader charges (20 atoms, 392 k-points, spin-polarised): 2.1 min on 16 vCPUs (AMD EPYC)."]}}